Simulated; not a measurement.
{"formula": "Pt2AuBi8", "space_group": "C2/m", "property": "Bader charges", "method": {"name": "r²SCAN+rVV10, with Bader's analysis of the density", "program": "our DFT code", "known_error": "In our tests on over 100 crystals, our DFT code's and VASP's mean charges of an element differed by 0.01 e in the median, and by about 0.3 e at most, in perchlorates, where our DFT code's match a calculation with all the electrons."}, "notes": ["Sites are numbered by element in the order of the structure's list, and are given only where an element's atoms differ by 0.05 e or more.", "A Bader charge is not an oxidation state: in a salt it's usually smaller, and in an alloy it also counts how the atoms share the space.", "Our own script averages the atoms' charges, and gives any maximum of the density on a bond between two like atoms of a non-metal or metalloid to those atoms.", "Electrons between the atoms, as in an electride, count as an atom's unless the density has a maximum there.", "The values leave out spin–orbit coupling."], "structure": {"cell": {"a": 11.525, "b": 8.243, "c": 6.418, "beta": 93.42}, "sites": [["Pt", "4i", 0.241, 0, 0.0145], ["Au", "2a", 0, 0, 0], ["Bi", "4i", 0.1425, 0, 0.4016], ["Bi", "4i", 0.3895, 0, 0.7017], ["Bi", "8j", 0.1209, 0.2618, 0.7891]], "relaxed_in": "r²SCAN+rVV10", "starting_structure": "a calculated one from the Alexandria database"}, "values": {"mean_charges_e": {"Pt": -0.84, "Au": -0.53, "Bi": 0.28}, "charges_of_unlike_sites_e": {"Bi1": 0.19, "Bi2": 0.11, "Bi3": 0.4}, "mean_basin_volumes_Å3": {"Pt": 22.8, "Au": 22.6, "Bi": 29.5}}, "ground_state": {"method": "r²SCAN+rVV10", "program": "our DFT code", "energy_above_hull_meV_per_atom": 125, "magnetic_order": "none"}, "notes_on_the_results": {"notes": ["The remaining notes are on the crystal's structure and ground state.", "Spin–orbit coupling takes the ground state's density of states at the Fermi level from 0.46 to 0.55 per eV per atom."]}, "run_times": {"this_property": ["Our DFT code, r²SCAN+rVV10 single point with Bader charges (11 atoms, 288 k-points): 10 s on 16 vCPUs (AMD EPYC)."]}}